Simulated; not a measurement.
{"formula": "Ba2AlNbS6", "space_group": "R-3m", "property": "relaxed structure and formation energy", "method": {"name": "r²SCAN", "program": "dft", "known_error": "On compounds other than oxides and halides in our tests, it missed measured formation enthalpies by 0.06 eV per atom and volumes by 1.6% on average. Its competing phases and elements may have used any of our builds. Put on one zero, their energies agreed within 0.13 meV per atom in nine of ten, but about one magnetic run in fifty ended in another state."}, "notes": ["A learned potential took the relaxation's first steps, and DFT finished it. No distortion of lower symmetry was looked for, except any that an order of spins or orbitals brings, so the crystal may be unstable against one.", "The hull is built from a list of measured and predicted phases of these elements, in the same method. Most of those were relaxed by a learned potential and then loosely by DFT, which in a few left the potential's cell as it was.", "In our tests the cohesive energies of 22 transition metals missed by 0.4 eV per atom on average, and a compound carries its elements' errors in proportion.", "A label such as Ba1 counts that element's sites, in the structure's order.", "The formation energy is relative to bcc Ba, fcc Al, bcc Nb and orthorhombic S₈.", "Our list of phases has no other structure of this formula, so none was compared."], "caution": "Some of these results are doubtful; see the notes after them.", "structure": {"cell": {"a": 6.845, "c": 34.126}, "sites": [["Ba", "6c", 0, 0, 0.1239], ["Ba", "6c", 0, 0, 0.2922], ["Al", "3a", 0, 0, 0], ["Al", "3b", 0, 0, 0.5], ["Nb", "6c", 0, 0, 0.414], ["S", "18h", 0.1638, 0.8362, 0.0405], ["S", "18h", 0.1635, 0.8365, 0.4583]], "relaxed_in": "r²SCAN", "before_relaxation": {"source": "a calculated one from the Alexandria database", "space_group": "R-3m", "cell": {"a": 6.884, "c": 34.318}, "sites": [["Ba", "6c", 0, 0, 0.1232], ["Ba", "6c", 0, 0, 0.2932], ["Al", "3a", 0, 0, 0], ["Al", "3b", 0, 0, 0.5], ["Nb", "6c", 0, 0, 0.4144], ["S", "18h", 0.1636, 0.8364, 0.0404], ["S", "18h", 0.1638, 0.8362, 0.4585]]}}, "values": {"formation_energy_eV_per_atom": -1.672, "energy_above_hull_meV_per_atom": 87, "cohesive_energy_eV_per_atom": 4.85, "band_gap_eV": 0.38, "gap_is_direct": true, "least_direct_gap_eV": 0.38, "density_g_per_cm3": 4.22, "volume_Å3_per_atom": 23.08, "magnetic_order": "none", "dimensions_of_bonding": 3, "is_polar": false, "nearest_neighbours_Å": {"Al–S": 2.38, "Nb–S": 2.43, "Ba–S": 3.42}, "neighbours": {"Ba1 and Ba2": "12 S at 3.42 to 3.52 Å", "Al1": "6 S at 2.38 Å [AlS₆ octahedron]", "Al2": "6 S at 2.40 Å and 2 Nb at 2.93 Å [AlS₆ octahedron]", "Nb": "6 S (3 at 2.43 and 3 at 2.46 Å) and 1 Al at 2.93 Å [NbS₆ octahedron]", "S1 and S2": "1 Al at 2.38 to 2.40 Å, 1 Nb at 2.43 to 2.46 Å (Al–S–Nb 74 to 179°) and 4 Ba at 3.42 to 3.52 Å"}, "lowest_mixture_of_other_formulas": [{"formula": "Ba3Nb2S8", "space_group": "R-3m", "share_of_atoms": 0.65, "formation_energy_eV_per_atom": -1.771, "structure_is_from": "our own calculations"}, {"formula": "BaAl2S4", "space_group": "Cccm", "share_of_atoms": 0.35, "formation_energy_eV_per_atom": -1.736, "structure_is_by_analogy": true}], "energy_above_that_mixture_meV_per_atom": 87}, "notes_on_the_results": {"notes": ["With a gap as narrow as this crystal's, r²SCAN can put the wrong valley lowest, as it does in Ge.", "Through its 12 S, Ba1 shares faces with 7 Ba, 4 Al and 3 Nb, and corners with 9 Ba and 3 Nb. Through its 12 S, Ba2 shares faces with 7 Ba, 3 Al and 4 Nb, and corners with 9 Ba and 3 Al. Through its 6 S, Al1 shares faces with 8 Ba, and corners with 6 Nb. Through its 6 S, Al2 shares faces with 6 Ba and 2 Nb, and corners with 6 Ba. Through its 6 S, Nb shares faces with 7 Ba and 1 Al, and corners with 3 Ba and 3 Al.", "No moments survive from a start with parallel spins.", "The band gap is direct, at Γ.", "In r²SCAN, a gap as narrow as this crystal's is often half the real one, or less."]}, "run_times": {"relaxation_and_ground_state": ["The learned potential PET-MAD, first guess at the structure, which DFT may not use (20 atoms): 12 s on 4 vCPUs (AMD EPYC).", "r²SCAN single point, 5 runs (20 atoms): from 10 s (32 k-points, light settings) to 21 s (108 k-points) on 4 vCPUs (AMD EPYC), summing to 85 s.", "r²SCAN relaxation (20 atoms, 49 k-points, 9 steps): 13 s on 16 vCPUs (AMD EPYC).", "r²SCAN single point with band energies (20 atoms, 50 k-points, bands at 35 k-points): 11 s on 16 vCPUs (AMD EPYC).", "r²SCAN single point with band energies (20 atoms, 50 k-points, bands at 3 k-points): 13 s on 4 vCPUs (AMD EPYC).", "Together these used 14 vCPU-minutes."]}}